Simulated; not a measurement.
{"formula": "C34H22S4", "space_group": "C2/m", "property": "relaxed structure and formation energy", "method": {"name": "r²SCAN+rVV10", "program": "dft", "known_error": "On molecular and organic crystals with hydrogen in our tests, none with a Hubbard U, it put 14 formation energies 0.1 eV per atom below their measured enthalpies, and made volumes 5% too small, on average. Its competing phases and elements may have used any of our builds. Put on one zero, their energies agreed within 0.13 meV per atom in nine of ten, but about one magnetic run in fifty ended in another state."}, "notes": ["The hull is built from a list of measured and predicted phases of these elements, in the same method. Most of those were relaxed by a learned potential and then loosely by DFT, which in a few left the potential's cell as it was.", "The formation energy leaves out zero-point energy, which matters with so much hydrogen.", "The cohesive energy is relative to free atoms, and not to free molecules.", "An organic compound can lie far above the hull and still keep, since its bonds change only over high barriers.", "The groups are judged by their atoms' distances, and leave out bonds to metals.", "A label such as C1 counts that element's sites, in the structure's order.", "The formation energy is relative to graphite, H₂ molecules and orthorhombic S₈.", "Our list of phases has no other structure of this formula, so none was compared."], "caution": "Some of these results are doubtful; see the notes after them.", "structure": {"cell": {"a": 10.385, "b": 20.991, "c": 6.042, "beta": 100.13}, "sites": [["C", "4g", 0, 0.1089, 0], ["C", "4g", 0, 0.2421, 0], ["C", "4g", 0, 0.3132, 0], ["C", "8j", 0.073, 0.3432, 0.1887], ["C", "8j", 0.0688, 0.142, 0.8588], ["C", "8j", 0.0694, 0.2082, 0.8603], ["C", "8j", 0.1419, 0.3125, 0.3815], ["C", "8j", 0.1831, 0.4185, 0.4921], ["C", "8j", 0.201, 0.3533, 0.5464], ["C", "8j", 0.2323, 0.467, 0.6427], ["H", "4g", 0, 0.0573, 0], ["H", "8j", 0.1226, 0.1165, 0.7482], ["H", "8j", 0.1241, 0.2342, 0.7525], ["H", "8j", 0.1435, 0.2612, 0.3952], ["H", "8j", 0.2186, 0.0532, 0.1994], ["H", "8j", 0.256, 0.3387, 0.7079], ["S", "8j", 0.0904, 0.4256, 0.2232]], "relaxed_in": "r²SCAN+rVV10", "before_relaxation": {"source": "a measured one from the Crystallography Open Database", "space_group": "C2/m", "cell": {"a": 10.868, "b": 20.973, "c": 5.946, "beta": 98.7}, "sites": [["C", "4g", 0, 0.109, 0], ["C", "4g", 0, 0.2418, 0], ["C", "4g", 0, 0.3133, 0], ["C", "8j", 0.0712, 0.3434, 0.1871], ["C", "8j", 0.077, 0.1419, 0.8774], ["C", "8j", 0.0774, 0.2079, 0.8781], ["C", "8j", 0.1385, 0.3127, 0.3778], ["C", "8j", 0.1806, 0.4185, 0.4872], ["C", "8j", 0.197, 0.3532, 0.5397], ["C", "8j", 0.2309, 0.467, 0.6355], ["H", "4g", 0, 0.0637, 0], ["H", "8j", 0.1299, 0.1192, 0.7921], ["H", "8j", 0.1314, 0.2302, 0.7939], ["H", "8j", 0.1429, 0.2676, 0.3927], ["H", "8j", 0.2215, 0.0506, 0.23], ["H", "8j", 0.245, 0.3386, 0.6769], ["S", "8j", 0.0885, 0.4259, 0.2215]]}}, "values": {"formation_energy_eV_per_atom": 0.083, "energy_above_hull_meV_per_atom": 201, "cohesive_energy_eV_per_atom": 5.35, "band_gap_eV": 1.0, "gap_is_direct": true, "least_direct_gap_eV": 1.0, "density_g_per_cm3": 1.43, "volume_Å3_per_atom": 10.81, "magnetic_order": "none", "covalent_groups_of_non_metals_per_formula_unit": {"C34H22S4": 1}, "dimensions_of_bonding": 0, "is_polar": false, "nearest_neighbours_Å": {"C–H": 1.08, "C–C": 1.37, "C–S": 1.74}, "neighbours": {"C1, C5, C6, C7, C9 and C10": "1 H at 1.08 to 1.09 Å and 2 C at 1.37 to 1.41 Å (C–C–C 114 to 137°)", "C2 and C3": "3 C at 1.40 to 1.49 Å", "C4 and C8": "2 C at 1.40 to 1.41 Å (122 to 126° apart) and 1 S at 1.74 to 1.75 Å", "H1, H2, H3, H4, H5 and H6": "1 C at 1.08 to 1.09 Å", "S": "2 C at 1.74 and 1.75 Å (93° apart)"}, "lowest_mixture_of_other_formulas": [{"formula": "C", "share_of_atoms": 0.475}, {"formula": "CH4", "space_group": "I-43m", "share_of_atoms": 0.458, "formation_energy_eV_per_atom": -0.258, "structure_is_from": "the Materials Project"}, {"formula": "S", "share_of_atoms": 0.067}], "energy_above_that_mixture_meV_per_atom": 201}, "measured": ["Measured at 150 K: a = 10.868 Å, b = 20.973 Å, c = 5.946 Å and β = 98.70° (Chem.Commun., 2011; COD 7105858). The relaxed volume is 3.2% smaller. In the measured cell, the relaxed fractional coordinates put every atom but H within 0.14 Å of its measured place, and every H within 0.27 Å. A measured place of H is often rough, above all where it was found with X-rays, which hardly see H and put it too near the atom that it is bonded to.", "Measured: volume 11.16 Å³/atom (150 K, diffraction)."], "notes_on_the_results": {"notes": ["DFT reaches this structure both by itself and after a learned potential has taken the relaxation's first steps. No distortion of lower symmetry was looked for, except any that an order of spins or orbitals brings, so the crystal may be unstable against one.", "The strongest bonds, judged by their lengths, form separate C₃₄H₂₂S₄ groups, and the shortest contact between those is H–H at 2.28 Å. Between atoms other than H it is C–C at 3.49 Å.", "No moments survive from a start with parallel spins.", "The band gap is direct, at the zone-boundary point k = (0, 0, 0.5). Here k is in the reciprocal axes of the conventional cell.", "In our tests on crystals of molecules, so narrow a gap in r²SCAN+rVV10 was typically 25 to 40% narrower than HSE06's, which may itself be too narrow."]}, "run_times": {"relaxation_and_ground_state": ["The learned potential PET-MAD, first guess at the structure, which DFT may not use (60 atoms): 39 s on 4 vCPUs (AMD EPYC).", "r²SCAN+rVV10 single point, 2 runs (60 atoms, 16 k-points, spin-polarised): 14 to 15 s each on 16 vCPUs (AMD EPYC).", "r²SCAN+rVV10 relaxation, 5 runs (60 atoms): from 11 s (16 k-points, 2 steps) to 30 s (16 k-points, 12 steps) on 16 vCPUs (AMD EPYC), summing to 94 s.", "r²SCAN+rVV10 single point with band energies, 3 runs (60 atoms, 16 k-points): from 12 s (bands at 20 k-points) to 18 s (bands at 73 k-points) on 16 vCPUs (AMD EPYC), summing to 43 s.", "Together these used 47 vCPU-minutes."]}}